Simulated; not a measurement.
{"formula": "Hf3NbZn2", "space_group": "P4/mmm", "property": "optical response and colour of a metal", "method": {"name": "r²SCAN", "program": "dft", "known_error": "In our tests on 21 metals, its reflectance near 633 nm missed the measured one by 4 percentage points in the median, but by 19 to 28 in copper, TiN and AuAl₂, and in an earlier test by 38 in VN."}, "notes": ["The spectrum is that of independent particles, without local fields or spin–orbit coupling. The free electrons' damping isn't calculated, but taken as 0.1 eV. The transitions between bands are smeared by 0.1 eV, and their lifetimes, which would smooth peaks and dips, are left out.", "A reflectance is a flat surface's at normal incidence, and the colour is that of its mirror reflection in daylight. They and ε are means over polarisations. The film is free-standing and has that mean ε, and the sunlight is AM1.5G. The sphere is far smaller than the wavelength, and a value for a range is a mean over photon energy.", "The lowest plasmon is taken as the first energy at which ε₁ rises through zero with an ε₂ under 2, or under 5 if that zero is sharp. The strongest peak of energy loss can lie far higher. Over 8 eV ε₁ often grazes zero, so the plasmon can be many eV wide, and another zero could have counted. Its energy hasn't been tested against measurement."], "structure": {"cell": {"a": 3.341, "c": 10.005}, "sites": [["Hf", "1a", 0, 0, 0], ["Hf", "2g", 0, 0, 0.3295], ["Nb", "1d", 0.5, 0.5, 0.5], ["Zn", "2h", 0.5, 0.5, 0.1639]], "relaxed_in": "r²SCAN", "starting_structure": "a calculated one from the Alexandria database"}, "values": {"unscreened_plasma_energy_of_free_electrons_eV": 4.41, "least_unscreened_plasma_energy_over_polarisations_eV": 2.35, "polarisation_of_plasmon_and_onset": "across c", "lowest_plasmon_eV": 16.8, "interband_onset_eV": null, "reflectance_percent": {"450 nm": 52, "550 nm": 50, "633 nm": 51, "650 nm": 51}, "permittivity_at_633_nm": {"ε1": 4.1, "ε2": 19}, "interband_ε2": {"0.5 eV": 46, "0.75 eV": 28, "1 eV": 28, "1.25 eV": 20, "1.5 eV": 21, "2 eV": 19, "3 eV": 17, "5 eV": 12}, "colour_CIELAB": {"L*": 76, "a*": 1, "b*": -1, "C*": 1}, "sunlight_absorbed_by_an_opaque_piece_percent": 44, "daylight_through_a_10_nm_film_percent": 23, "width_of_hyperbolic_range_eV": 0.0, "absorption_of_a_small_sphere_in_water_um2_per_um3": {"400 to 700 nm": 13, "700 to 1350 nm": 6.0}, "mean_interband_ε2_from_800_to_2500_nm": 26}, "ground_state": {"method": "r²SCAN", "program": "dft", "energy_above_hull_meV_per_atom": 50, "magnetic_order": "none"}, "notes_on_the_results": {"notes": ["The free electrons' plasma energy is 4.41 eV (5.1 across c and 2.4 along c). The plasmon is given for light polarised across c, where the crystal conducts best. That polarisation's ε₁ first rises through zero at 1.60 eV, but with an ε₂ of 19 that is too damped to count as a plasmon. The lowest zero that is sharp, or has little loss, is the plasmon at 16.80 eV.", "For light polarised across c, the ε₂ of the transitions between bands is already over 1 at 0.3 eV, the lowest energy that is looked at, so no onset is given. A clear window, in which it stays under 1 just above the plasmon, is looked for only where the plasmon lies under 5 eV.", "At 633 nm, depending on the polarisation, it reflects 53% across c and 46% along c, a contrast of 8 points by the unrounded values.", "The absorption of a small sphere of it in water has no strong, clear peak between 0.5 and 5 eV, but rises to 46 μm² per μm³ by 5 eV. The sphere's plasmon needs ε₁ near −3.5 and a small ε₂.", "From 0.67 eV to 1.59 eV, ε₁ is negative for one polarisation and positive for another, and that is the widest of several such stretches. But to count as hyperbolic it has to be larger in size than ε₂ in both, and no such range is 0.05 eV wide. Within that stretch it comes nearest at 1.26 eV, where ε is −11 + 22i across c and 9.9 + 20i along c."]}, "run_times": {"this_property": ["r²SCAN single point with independent-particle optics (6 atoms, 486 k-points, 113 bands, k·p interpolation between the k-points): 35 s on 4 vCPUs (AMD EPYC)."]}}